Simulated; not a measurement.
{"formula": "FeTa3(PO4)6", "space_group": "R3", "property": "surface energy and band edges", "of": {"face": "(1 0 -1 1)", "terminations": ["FeO, with O at 0.51 Å and PO at 0.72 Å beneath it as cut", "O, with PO at 0.24 Å, O at 0.48 Å and O at 0.61 Å beneath it as cut"]}, "method": {"name": "r²SCAN+U (U = 2.5 eV on Fe) on a slab, with HSE06 for the band edges that are marked so", "program": "dft"}, "notes": ["The cut breaks 4.4 Fe–O (1.98 to 2.01 Å), 3.0 P–O (1.55 Å) and 1.5 Ta–O (1.98 Å) bonds per nm², for the two new faces together.", "The slab's two sides differ, so its energy and stress are their means, and any pair of numbers is in the order of the terminations.", "With a U, the d or f electrons at a face may have several states, and no other was sought.", "The slab is bare and stoichiometric. A learned potential (PET-OMat) chose its cut and starting positions, from which r²SCAN+U relaxed it, with its middle held.", "The values leave out spin–orbit coupling.", "The remaining notes are on the crystal's structure and ground state.", "In our tests on oxides, the gap in r²SCAN with a U missed measured ones by 0.5 eV on average, and was about as often too wide as too narrow.", "r²SCAN+U can choose the wrong magnetic order, or give one to a crystal that really has none."], "caution": "Some of these results are doubtful; see the notes after them.", "values": {"mean_surface_energy_J_per_m2": null, "ionisation_energy_eV": null, "electron_affinity_eV": null}, "structure": {"cell": {"a": 8.631, "c": 22.273}, "sites": [["Fe", "3a", 0, 0, 0.001], ["Ta", "3a", 0, 0, 0.2174], ["Ta", "3a", 0, 0, 0.5004], ["Ta", "3a", 0, 0, 0.7157], ["P", "9b", 0.0029, 0.2803, 0.1065], ["P", "9b", 0.0039, 0.717, 0.6092], ["O", "9b", 0.0119, 0.8229, 0.5525], ["O", "9b", 0.0169, 0.824, 0.2669], ["O", "9b", 0.0473, 0.2086, 0.7636], ["O", "9b", 0.0537, 0.21, 0.0534], ["O", "9b", 0.1512, 0.4749, 0.1185], ["O", "9b", 0.1756, 0.7179, 0.6171], ["O", "9b", 0.1614, 0.4717, 0.8309], ["O", "9b", 0.1753, 0.711, 0.3296]], "relaxed_in": "r²SCAN+U (U = 2.5 eV on Fe)", "starting_structure": "a guess, made by putting other elements into another crystal's structure, and relaxing or resizing it with learned potentials", "slab": {"atoms": 102, "thickness_A": 21.3, "surface_cell": {"a": 8.63, "b": 8.94, "gamma": 118.9}}}, "ground_state": {"method": "r²SCAN+U", "program": "dft", "energy_above_hull_meV_per_atom": 0, "magnetic_order": "ferromagnetic", "kind_of_order_is_decided_in_this_method": false}, "notes_on_the_results": {"notes": ["The slab, or the cell that it's set against, may not have kept the crystal's state of spins and orbitals, since the slab has under a quarter of that cell's gap. So its figures are unreliable, and none is given as a value.", "The remaining notes are on the crystal's structure and ground state.", "The magnetic order is undecided, since the lowest states are too close to rank with confidence. The spins lie 8.6 Å or more apart and hardly couple, so they would be paramagnetic at all but the lowest temperatures."], "on_the_method": {"known_error": "None applies, since it gives no value."}}, "run_times": {"this_property": ["The learned potential PET-OMat, first guess at the structure, which DFT may not use (34 atoms): 11 s on 4 vCPUs (Intel Xeon).", "The learned potential PET-OMat, screening and relaxations of candidate slabs, 7 runs: from 8 s (at most 96 atoms) to 16 min (at most 200 atoms, 11 faces) on 16 vCPUs (AMD EPYC), summing to 33 min.", "r²SCAN+U single point, 26 runs (spin-polarised): from 37 s (34 atoms, 36 k-points) to 44 min (102 atoms, 49 k-points, cell with vacuum) on 16 vCPUs (Intel Xeon), summing to 5.8 h.", "r²SCAN+U single point, 4 runs (170 atoms, 35 k-points, spin-polarised, cell with vacuum): 32 to 55 min each on 32 vCPUs (Intel Xeon), summing to 2.7 h.", "r²SCAN+U relaxation in a fixed cell, 7 runs (spin-polarised, cell with vacuum): from 3.7 min (68 atoms, 4 k-points, 11 steps) to 28 min (102 atoms, 25 k-points, 8 steps) on 16 vCPUs (Intel Xeon), summing to 1.8 h.", "r²SCAN+U relaxation in a fixed cell (170 atoms, 15 k-points, spin-polarised, cell with vacuum, 8 steps): 27 min on 32 vCPUs (Intel Xeon).", "r²SCAN+U single point with band energies, 2 runs (spin-polarised, cell with vacuum): 31 min (170 atoms, 12 k-points, bands at 17 k-points) and 32 min (102 atoms, 49 k-points, bands at 20 k-points) on 16 vCPUs (Intel Xeon).", "r²SCAN+U single point with band energies (34 atoms, 16 k-points, bands at 1 k-point, spin-polarised): 39 s on 4 vCPUs (Intel Xeon).", "r²SCAN+U single point with band energies (170 atoms, 35 k-points, bands at 17 k-points, spin-polarised, cell with vacuum): 42 min on 32 vCPUs (Intel Xeon).", "HSE06 single point with band energies (34 atoms, 16 k-points, bands at 3 k-points, spin-polarised): 3.8 min on 16 vCPUs (Intel Xeon).", "HSE06 single point, 2 runs (spin-polarised, cell with vacuum): 13 min (102 atoms, 4 k-points) and 18 min (68 atoms, 9 k-points) on 16 vCPUs (Intel Xeon).", "HSE06 single point (102 atoms, 6 k-points, spin-polarised, cell with vacuum): 19 min on 32 vCPUs (Intel Xeon).", "Together these used 290 vCPU-hours.", "These runs were for 6 cuts of its faces together."]}}